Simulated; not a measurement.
{"title": "Selective deposition: binding and first reactions of PH₃ [phosphine] on amorphous HfO₂ with 6.7 OH per nm²", "notation": "A star marks what is bound to the surface.", "series": [{"series": "Selective deposition: PH₃ [phosphine] on each surface", "what_changes": "the surface"}, {"series": "Selective deposition: each precursor on amorphous HfO₂ with 6.7 OH per nm²", "what_changes": "the precursor"}], "method": {"slab": "The slab was cut from a glass that the learned potential PET-MAD-S 1.6 quenched from the melt, and that r²SCAN+rVV10 relaxed to zero stress. Its lower part is held, and carries three split water molecules. That potential placed the water, and annealed the slab, and r²SCAN+rVV10 then chose among several forms. For this record DFT relaxed all but the 49 held atoms of the slab's 105 (Hf₂₈H₁₄O₆₃), in a periodic cell of 11.05 by 10.82 Å at 92° (1.19 nm²) that is 30 Å high.", "dft": "Plane-wave PAW DFT in our DFT code, with a cutoff of 540 eV (around which the plane waves fade out), the Γ point alone, Gaussian smearing of 0.01 eV and a dipole correction. Each gas is one molecule in a box, at the same cutoff. Structures were converged on r²SCAN+rVV10's own forces, to 0.03 eV/Å unless a doubt says otherwise, by our optimiser, in which a learned potential only chooses the next point. Each energy is then a single point with a search for lower electronic states, magnetic ones included. The values in HSE06-D3(BJ), optB88-vdW, rev-vdW-DF2 and ωB97M-V are such single points on r²SCAN+rVV10's structures, and not those methods' own minima or saddles. VASP 6.6.1 repeated r²SCAN+rVV10's single points, with its own PAW datasets and a cutoff of 600 eV.", "search_for_poses": "Poses of the whole molecule were proposed by the learned potential PET-MAD-S 1.6.0 and another learned potential, from 208 starts and by brief heating. DFT relaxed 6 of the lowest. The bound state is the lowest that stayed whole, of those and of the reactions' own starts, and a lower one may exist.", "search_for_reactions": "The sorts of reaction were chosen by rule, from the molecule's groups and the face's sites. Each was searched with the potential PET-MAD (PET-MAD-S 1.6, learned from r²SCAN without spin), with D3(BJ) added, from many docked starts at a few sites of each kind and from the lowest poses, by climbing from half-made bonds and by driving them. A second search with a learned potential proposed further paths. DFT followed the likeliest paths of the likeliest sorts, going by their tops and by how firmly their products are held. A product is its own path's, and a lower one may lie at another site. A saddle has a negative curvature in DFT, and was followed down on both sides. No barrier was searched for between the gas, the bound state and a path's own start. A lower path, or another reaction altogether, may exist.", "warnings": "The optimiser's points go through the program's interface for dynamics, which can warn of a trajectory's energy whenever the search jumps to an unrelated structure. A real change of electronic state at a given structure shows against its single point, and is then listed as a doubt.", "states": "All of these are r²SCAN+rVV10's, unless a key names another method. An atom's number is its place in the cell, and a bonded neighbour is any atom within about 1.3 times the sum of the covalent radii, which at a saddle can be a mere contact. Energies count from the surface before the step, with any arriving gas far away. An imaginary wavenumber is from DFT's curvature along a direction that the optimiser's model gave, so its size is a lower limit. A slab's gap and edges are those of the whole thin slab at its k-points, surface states and underside included, so they aren't the material's own. Where a molecule has no bound empty level, its LUMO is a state of its box. The dipole is the whole cell's, and is positive where its positive end is on top. Lists of vibrations hold the other atoms still, and so can give a smaller imaginary one. Positions are those of the molecule and the atoms that hold it, with the vacuum along +z."}, "known_errors": ["This method's transition states missed our check against measurements: r²SCAN+rVV10 put 18 of 19, mostly of small molecules on silicon and metals, lower against the gas than experiments do, and was off by 0.38 eV on average (76% of their mean size, or 3.7 decades in a rate at 250 °C), and rev-vdW-DF2 by 0.30 eV (59%). A second check judged r²SCAN+rVV10's mean errors by pass marks that we fixed beforehand. Its measurements are mostly of small molecules, and its desorptions mostly of weakly bound ones, near 200 K. The 55 free-energy barriers to desorption from metals were 22% off, mostly too high, which passes, but is no better than guessing one value for all (rev-vdW-DF2 was 30% off, mostly too low, and misses). Without Au and Ag r²SCAN+rVV10's error is 32%, which would miss. The 31 on bare oxides and graphite were 18% off, which passes (rev-vdW-DF2 was 29% off, and misses). The 20 prefactors of desorption were 1.5 decades off, mostly too high, which only just passes, but is no better than guessing one value for all. The 16 free-energy barriers to a first reaction on metals were 26% off, mostly too low, which misses (rev-vdW-DF2 was 26% off, mostly too low, and misses). The 14 free-energy barriers to a layer's decomposition on metals were 51% off, mostly too high, which misses, and is no better than guessing one value for all (rev-vdW-DF2 was 50% off, and misses). The worst was four times too high, in a perfect layer that left its fragments no free site, and 3 more layers gave no value. The 10 chances that a precursor reacts at a collision were 4.2 decades off, too high in 8, which misses, and is no better than guessing one value for all (rev-vdW-DF2 was 4.0 decades off, too high in 8, and misses). About half of those references are our estimates from the dose that saturates a face, whereas the calculation is for its best site. The 12 chances that H₂ or CH₄ reacts at a collision with a metal were 1.6 decades off, too high in 12, which passes (rev-vdW-DF2 was 1.0 decades off, too high in 10, and passes). The 43 full layers' densities were 27% off, which misses. On metals the outcome was right for 42 of 43 molecules that react on heating, and 18 of 27 that leave whole, which misses. Another 5 of its slowest cases hadn't ended. No rate was checked for a precursor of Mo, Ru or Hf, on a native oxide, or for any precursor on a layer.", "In r²SCAN+rVV10, 39 bound states moved by 0.02 eV on average (1% of the binding), and by 0.2 eV at most. The tops of 34 fastest reactions moved by 0.11 eV (11% of the barrier): four were lower by 0.1 to 0.5 eV, and three were higher, the worst by 0.8 and 1.2 eV. Once a slower reaction's top fell by 0.5 eV, which made it the fastest. Both searches share their potentials and their rules for sites, so they can miss the same path.", "Outside the rates, energies are electronic ones, extrapolated to no smearing, with no zero-point, thermal or entropy terms and no spin–orbit coupling. They hold for this slab and coverage, and the slab's size wasn't varied for this case.", "The face is one ideal slab, without steps, defects or impurities other than any that its description names, and it carries one such molecule in each cell.", "These are calculated steps on ideal slabs, and no forecast of whether or where a film grows, even where the methods agree. A rule that we built on such steps called 22 of 50 published cases of selective deposition rightly (44%), where always saying “no selectivity” gets 25."], "doubts": ["This is one patch of 1.2 nm² of one glass, whose sites differ from each other and from other patches'."], "binding": {"value": {"quantity": "adsorption energy, which is negative where it binds. With its sign turned it's the barrier to desorption, if none lies in the way of adsorption", "eV": {"r²SCAN+rVV10": -0.59, "HSE06-D3(BJ)": -0.7, "optB88-vdW": -0.6, "rev-vdW-DF2": -0.5, "ωB97M-V": -0.61, "r²SCAN+rVV10 in VASP": -0.6}, "agreement": "The slab's 5 methods with dispersion agree on the sign, and span 0.20 eV, or 34% of r²SCAN+rVV10's value."}, "relaxed_poses_above_the_lowest_in_r²SCAN+rVV10_eV": "0.00, 0.00, 0.00, 0.00, 0.13, 0.17. These are the relaxations' own energies, before any search for a lower magnetic state.", "held_by": "1 bond between its P and the face's Hf", "shortest_distances_Å": {"its P to the face's Hf": 2.98}, "states": {"the surface alone": {"bonded_neighbours_Å": {"Hf60": "O63 2.06, O50 2.10, O53 2.11, O41 2.12, O75 2.13, O76 2.14, O57 2.23", "Hf73": "O59 1.95, O63 2.05, O76 2.08, O77 2.09, O66 2.20, O67 2.23"}, "bader_charges_e": {"Hf60": 2.67, "Hf73": 2.67}, "gap_eV": {"r²SCAN+rVV10": 4.29, "HSE06-D3(BJ)": 5.31}, "band_edges_from_the_vacuum_eV": {"r²SCAN+rVV10": {"highest_filled": -5.69, "lowest_empty": -1.4}, "HSE06-D3(BJ)": {"highest_filled": -6.39, "lowest_empty": -1.07}}, "dipole_e_Å": 0.45}, "the free molecule": {"bonded_neighbours_Å": {"P106": "H107 1.42, H109 1.42, H108 1.42"}, "bader_charges_e": {"P106": 1.52}, "homo_lumo_gap_eV": {"r²SCAN+rVV10": 6.77, "HSE06-D3(BJ)": 6.92}}, "the bound molecule": {"bonded_neighbours_Å": {"Hf60": "O63 2.06, O50 2.10, O41 2.11, O53 2.12, O76 2.13, O75 2.13, O57 2.24", "Hf73": "O59 1.99, O63 2.06, O76 2.08, O77 2.11, O66 2.22, O67 2.25, P106 2.98", "P106": "H109 1.41, H108 1.42, H107 1.42, Hf73 2.98"}, "bader_charges_e": {"Hf60": 2.67, "Hf73": 2.67, "P106": 1.56, "sum over the atoms from the gas": 0.05}, "gap_eV": {"r²SCAN+rVV10": 4.29, "HSE06-D3(BJ)": 5.18}, "dipole_e_Å": 0.58}}, "vibrations": {"method": "r²SCAN+rVV10, harmonic, with imaginary wavenumbers written as negative", "moving_atoms": "H3P", "zero_point_energy_less_the_reactants_eV": 0.06, "wavenumbers_per_cm": [2439, 2420, 2406, 1115, 1110, 980, 305, 299, 127, 87, 72, 57]}, "positions_Å": "O41 9.97 0.16 12.25; O50 12.03 1.48 12.34; O53 10.97 3.15 14.23; O57 11.80 -0.92 13.72; O59 6.99 -0.36 13.53; Hf60 10.79 1.06 13.98; O63 8.85 1.72 14.22; O66 6.55 1.88 15.09; O67 8.25 -2.06 14.85; Hf73 7.93 0.15 15.20; O75 12.61 1.23 15.07; O76 9.95 -0.31 15.38; O77 6.45 -0.18 16.66; P106 8.82 2.00 17.36; H107 8.99 1.76 18.75; H108 10.07 2.64 17.17; H109 8.06 3.18 17.49"}, "reactions": [{"sort": "loss of a proton from its P–H to the face's O", "equation": "PH₃ → PH₂* + H*, with the H going to the face's O", "reacting_bonds": {"where_the_path's_search_began": "with the molecule's H brought to an OH bonded to one Hf, and its P to a Hf atom bonded to six O", "bonds_to_form": ["H108–O100", "P106–Hf73"], "bonds_to_break": ["P106–H108"]}, "outcome": "One saddle was found on the path. The product has a lower form, which a learned potential found and DFT relaxed, and the way to it wasn't calculated. The reaction energy is that form's.", "doubts": ["Some of these results are doubtful; see the notes after them."], "values": [{"quantity": "barrier, from the bound molecule to the highest saddle", "eV": {"r²SCAN+rVV10": 0.82, "HSE06-D3(BJ)": 0.86, "optB88-vdW": 0.97, "rev-vdW-DF2": 0.86, "ωB97M-V": 1.08, "r²SCAN+rVV10 in VASP": 0.83}, "agreement": "The slab's 5 methods with dispersion span 0.26 eV, or 32% of r²SCAN+rVV10's value."}, {"quantity": "energy of the highest saddle, from the reactants apart", "eV": {"r²SCAN+rVV10": 0.24, "HSE06-D3(BJ)": 0.16, "optB88-vdW": 0.36, "rev-vdW-DF2": 0.36, "ωB97M-V": 0.47, "r²SCAN+rVV10 in VASP": 0.23}, "agreement": "The slab's 5 methods with dispersion agree on the sign, and span 0.31 eV, or 129% of r²SCAN+rVV10's value."}, {"quantity": "reaction energy with all the products on the surface, from the reactants apart", "eV": {"r²SCAN+rVV10": -0.02, "HSE06-D3(BJ)": -0.2, "optB88-vdW": 0.11, "rev-vdW-DF2": 0.13, "ωB97M-V": 0.04, "r²SCAN+rVV10 in VASP": -0.03}, "agreement": "The slab's 5 methods with dispersion disagree on the sign, and span 0.33 eV."}], "states": [{"state": "the path's start", "is": "a minimum", "energy_eV": -0.59, "lengths_Å": {"H108–O100": 5.73, "P106–Hf73": 2.99, "P106–H108": 1.42}, "bonded_neighbours_Å": {"Hf73": "O59 1.99, O63 2.06, O76 2.07, O77 2.11, O66 2.22, O67 2.26, P106 2.99", "O100": "H101 0.97, Hf71 2.00", "P106": "H107 1.41, H109 1.42, H108 1.42, Hf73 2.99", "H108": "P106 1.42"}, "bader_charges_e": {"Hf73": 2.67, "O100": -1.27, "P106": 1.56, "H108": -0.51, "sum over the atoms from the gas": 0.05}, "gap_eV": {"r²SCAN+rVV10": 4.3, "HSE06-D3(BJ)": 5.19}, "dipole_e_Å": 0.57}, {"state": "the saddle", "is": "a saddle", "energy_eV": 0.24, "lengths_Å": {"H108–O100": 1.21, "P106–Hf73": 2.81, "P106–H108": 1.77}, "angles_deg": {"P106–H108–O100": 168, "H108–P106–Hf73": 93}, "imaginary_wavenumber_per_cm": 771, "bonded_neighbours_Å": {"Hf73": "O59 2.01, O63 2.08, O76 2.09, O77 2.16, O66 2.25, O67 2.32, P106 2.81", "O100": "H101 0.98, H108 1.21, Hf71 2.10", "P106": "H107 1.41, H109 1.41, H108 1.77, Hf73 2.81", "H108": "O100 1.21, P106 1.77"}, "bader_charges_e": {"Hf73": 2.66, "O100": -1.27, "P106": 0.64, "H108": 0.41, "sum over the atoms from the gas": -0.03}, "gap_eV": {"r²SCAN+rVV10": 3.69, "HSE06-D3(BJ)": 4.33}, "dipole_e_Å": 0.51, "other_bonds_since_the_reactants": "Hf24–O51 formed, and O51–Hf55 parted"}, {"state": "the path's end", "is": "a minimum", "energy_eV": 0.17, "lengths_Å": {"H108–O100": 1.02, "P106–Hf73": 2.73, "P106–H108": 2.23}, "bonded_neighbours_Å": {"Hf73": "O59 2.04, O63 2.08, O76 2.09, O77 2.16, O66 2.25, O67 2.35, P106 2.73", "O100": "H101 1.00, H108 1.02, Hf71 2.15", "P106": "H107 1.41, H109 1.41, Hf73 2.73", "H108": "O100 1.02"}, "bader_charges_e": {"Hf73": 2.65, "O100": -1.31, "P106": 0.47, "H108": 0.59, "sum over the atoms from the gas": -0.02}, "gap_eV": {"r²SCAN+rVV10": 3.15, "HSE06-D3(BJ)": 3.73}, "dipole_e_Å": 0.45, "other_bonds_since_the_reactants": "Hf24–O51 formed, and O51–Hf55 parted"}, {"state": "the settled product", "bonded_neighbours_Å": {"Hf73": "O59 2.05, O76 2.06, O63 2.06, O77 2.15, O66 2.26, O67 2.36, P106 2.80", "O100": "H108 0.96, Hf71 2.08", "P106": "H107 1.42, H109 1.42, Hf73 2.80", "H108": "O100 0.96"}, "bader_charges_e": {"Hf73": 2.64, "O100": -1.27, "P106": 0.44, "H108": 0.58}, "gap_eV": {"r²SCAN+rVV10": 3.11, "HSE06-D3(BJ)": 3.79}, "dipole_e_Å": 0.42}], "vibrations_at_its_top": {"method": "r²SCAN+rVV10, harmonic, with imaginary wavenumbers written as negative", "moving_atoms": "H4OP", "zero_point_energy_less_the_reactants_eV": -0.01, "wavenumbers_per_cm": [3387, 2432, 2410, 1405, 1125, 1066, 947, 749, 530, 500, 457, 407, 346, 190, 132, 123, 105, -748]}, "positions_Å": {"the saddle": "O59 6.98 -0.37 13.59; O63 8.83 1.74 14.35; O66 6.52 1.94 15.12; O67 8.22 -2.10 14.89; Hf71 7.80 -4.15 15.34; Hf73 7.88 0.15 15.31; O76 9.92 -0.32 15.30; O77 6.14 -0.05 16.57; O100 7.25 -3.34 17.19; H101 6.61 -3.78 17.79; P106 8.51 -0.74 17.89; H107 7.85 -0.28 19.06; H108 7.78 -2.33 17.62; H109 9.80 -0.92 18.42", "the settled product": "O59 6.99 -0.37 13.58; O63 8.84 1.72 14.22; O66 6.48 1.89 15.00; O67 8.23 -2.11 14.93; Hf71 7.79 -4.17 15.35; Hf73 7.95 0.20 15.30; O76 9.94 -0.32 15.36; O77 6.30 -0.26 16.58; O100 7.14 -3.59 17.24; P106 8.29 1.88 17.52; H107 8.90 1.12 18.55; H108 7.61 -2.91 17.73; H109 9.45 2.64 17.22"}, "notes_on_the_results": {"doubts": ["By the saddle, Hf24–O51 formed too. The energies include that."]}}, {"sort": "scission of its P–H bond", "equation": "PH₃ → PH₂* + H*", "reacting_bonds": {"where_the_path's_search_began": "with the molecule's P brought to an OH bonded to two Hf, and its H to a Hf atom bonded to six O, across the bond between those", "bonds_to_form": ["P106–O77", "H108–Hf73"], "bonds_to_break": ["P106–H108"], "bonds_free_to_break_or_stay": ["O77–Hf73"]}, "outcome": "One saddle was found on the path. Another proposed path has a saddle 0.14 eV lower in r²SCAN+rVV10, but was passed over, as its product was poorer or its other stages higher or not found.", "doubts": ["Some of these results are doubtful; see the notes after them."], "values": [{"quantity": "barrier, from the bound molecule to the highest saddle", "eV": {"r²SCAN+rVV10": 1.98, "HSE06-D3(BJ)": 2.01, "optB88-vdW": 2.02, "rev-vdW-DF2": 1.93, "ωB97M-V": 2.2, "r²SCAN+rVV10 in VASP": 1.99}, "agreement": "The slab's 5 methods with dispersion span 0.27 eV, or 14% of r²SCAN+rVV10's value."}, {"quantity": "energy of the highest saddle, from the reactants apart", "eV": {"r²SCAN+rVV10": 1.39, "HSE06-D3(BJ)": 1.3, "optB88-vdW": 1.42, "rev-vdW-DF2": 1.42, "ωB97M-V": 1.59, "r²SCAN+rVV10 in VASP": 1.39}, "agreement": "The slab's 5 methods with dispersion agree on the sign, and span 0.29 eV, or 21% of r²SCAN+rVV10's value."}, {"quantity": "reaction energy with all the products on the surface, from the reactants apart", "eV": {"r²SCAN+rVV10": 1.16, "HSE06-D3(BJ)": 1.07, "optB88-vdW": 1.2, "rev-vdW-DF2": 1.25, "ωB97M-V": 1.19, "r²SCAN+rVV10 in VASP": 1.15}, "agreement": "The slab's 5 methods with dispersion agree on the sign, and span 0.18 eV, or 16% of r²SCAN+rVV10's value."}], "states": [{"state": "the saddle", "is": "a saddle", "energy_eV": 1.39, "lengths_Å": {"P106–O77": 1.83, "H108–Hf73": 2.14, "P106–H108": 1.57, "O77–Hf73": 2.09}, "angles_deg": {"H108–P106–O77": 79, "Hf73–O77–P106": 100, "P106–H108–Hf73": 107, "O77–Hf73–H108": 62}, "imaginary_wavenumber_per_cm": 355, "bonded_neighbours_Å": {"Hf73": "O59 2.00, O63 2.07, O76 2.08, O77 2.09, O66 2.23, O67 2.33, H108 2.14", "O77": "P106 1.83, Hf73 2.09, Hf74 2.13", "P106": "H109 1.44, H107 1.48, H108 1.57, O77 1.83", "H108": "P106 1.57, Hf73 2.14"}, "bader_charges_e": {"Hf73": 2.65, "O77": -1.4, "P106": 1.6, "H108": -0.52, "sum over the atoms from the gas": 0.0}, "gap_eV": {"r²SCAN+rVV10": 3.64, "HSE06-D3(BJ)": 4.43}, "dipole_e_Å": 0.3, "other_bonds_since_the_reactants": "O100–H105 formed, and O77–H105 parted"}, {"state": "the path's end", "is": "a minimum", "energy_eV": 1.16, "lengths_Å": {"P106–O77": 1.64, "H108–Hf73": 1.94, "P106–H108": 2.61, "O77–Hf73": 2.19}, "bonded_neighbours_Å": {"Hf73": "H108 1.94, O63 2.05, O76 2.06, O59 2.09, O77 2.19, O66 2.24, O67 2.40", "O77": "P106 1.64, Hf73 2.19, Hf74 2.23", "P106": "H109 1.43, H107 1.44, O77 1.64", "H108": "Hf73 1.94"}, "bader_charges_e": {"Hf73": 2.63, "O77": -1.51, "P106": 1.82, "H108": -0.61, "sum over the atoms from the gas": 0.12}, "gap_eV": {"r²SCAN+rVV10": 3.8, "HSE06-D3(BJ)": 4.59}, "dipole_e_Å": 0.49, "other_bonds_since_the_reactants": "O100–H105 formed, and O77–H105 parted"}], "notes_on_the_results": {"doubts": ["By the path's start, O77–H105 parted too. The energies include that."]}}, {"sort": "exchange of its H with the face's O–H", "equation": "O–H* + PH₃ → O–PH₂* + H₂", "reacting_bonds": {"where_the_path's_search_began": "at an OH bonded to one Hf, with that group's own hydrogen", "bonds_to_form": ["H101–H108", "P106–O100"], "bonds_to_break": ["O100–H101", "P106–H108"]}, "outcome": "One saddle was found on the path.", "doubts": ["Some of these results are doubtful; see the notes after them."], "values": [{"quantity": "barrier, from the bound molecule to the highest saddle", "eV": {"r²SCAN+rVV10": 2.45, "HSE06-D3(BJ)": 2.48, "optB88-vdW": 2.48, "rev-vdW-DF2": 2.38, "ωB97M-V": 2.65, "r²SCAN+rVV10 in VASP": 2.46}, "agreement": "The slab's 5 methods with dispersion span 0.27 eV, or 11% of r²SCAN+rVV10's value."}, {"quantity": "energy of the highest saddle, from the reactants apart", "eV": {"r²SCAN+rVV10": 1.86, "HSE06-D3(BJ)": 1.78, "optB88-vdW": 1.87, "rev-vdW-DF2": 1.88, "ωB97M-V": 2.04, "r²SCAN+rVV10 in VASP": 1.86}, "agreement": "The slab's 5 methods with dispersion agree on the sign, and span 0.26 eV, or 14% of r²SCAN+rVV10's value."}, {"quantity": "reaction energy with all the products on the surface, from the reactants apart", "eV": {"r²SCAN+rVV10": -0.05, "HSE06-D3(BJ)": -0.11, "optB88-vdW": -0.11, "rev-vdW-DF2": -0.01, "ωB97M-V": 0.0, "r²SCAN+rVV10 in VASP": -0.06}, "agreement": "The slab's 5 methods with dispersion span 0.11 eV, about a value near zero."}, {"quantity": "reaction energy with the by-product in the gas, from the reactants apart", "eV": {"r²SCAN+rVV10": 0.04, "HSE06-D3(BJ)": 0.0, "optB88-vdW": -0.01, "rev-vdW-DF2": 0.06, "ωB97M-V": 0.1, "r²SCAN+rVV10 in VASP": 0.03}, "agreement": "The slab's 5 methods with dispersion lie on both sides of zero, and span 0.11 eV, about a value near zero."}, {"quantity": "desorption energy of the by-product, which includes the surface's relaxation afterwards, with no barrier searched for", "eV": {"r²SCAN+rVV10": 0.09, "HSE06-D3(BJ)": 0.11, "optB88-vdW": 0.1, "rev-vdW-DF2": 0.08, "ωB97M-V": 0.09, "r²SCAN+rVV10 in VASP": 0.09}, "agreement": "The slab's 5 methods with dispersion agree on the sign, and span 0.03 eV, about a value near zero."}], "states": [{"state": "the saddle", "is": "a saddle", "energy_eV": 1.86, "lengths_Å": {"H101–H108": 1.49, "P106–O100": 1.74, "O100–H101": 1.01, "P106–H108": 2.02}, "angles_deg": {"O100–H101–H108": 123, "P106–H108–H101": 71, "H101–O100–P106": 94, "H108–P106–O100": 72}, "imaginary_wavenumber_per_cm": 401, "bonded_neighbours_Å": {"O100": "H101 1.01, P106 1.74, Hf71 2.20", "H101": "O100 1.01", "P106": "H107 1.42, H109 1.45, O100 1.74, Hf73 3.30", "H108": "none"}, "bader_charges_e": {"O100": -1.37, "H101": 0.57, "P106": 1.69, "H108": -0.5}, "gap_eV": {"r²SCAN+rVV10": 3.58, "HSE06-D3(BJ)": 4.33}, "dipole_e_Å": 0.4, "other_bonds_since_the_reactants": "Hf73–P106 formed, and O51–Hf55 parted"}, {"state": "the path's end", "is": "a minimum", "energy_eV": -0.05, "lengths_Å": {"H101–H108": 0.75, "P106–O100": 1.6, "O100–H101": 3.36, "P106–H108": 3.61}, "bonded_neighbours_Å": {"O100": "P106 1.60, Hf71 2.04", "H101": "H108 0.75", "P106": "H107 1.43, H109 1.43, O100 1.60", "H108": "H101 0.75"}, "bader_charges_e": {"O100": -1.49, "H101": -0.02, "P106": 1.85, "H108": 0.02}, "gap_eV": {"r²SCAN+rVV10": 4.27, "HSE06-D3(BJ)": 5.24}, "dipole_e_Å": 0.32}, {"state": "the surface after the step", "is": "a minimum", "lengths_Å": {"P106–O100": 1.6}, "bonded_neighbours_Å": {"O100": "P106 1.60, Hf71 2.04", "P106": "H107 1.43, H109 1.43, O100 1.60"}, "bader_charges_e": {"O100": -1.49, "P106": 1.86}, "gap_eV": {"r²SCAN+rVV10": 4.26, "HSE06-D3(BJ)": 5.2}, "band_edges_from_the_vacuum_eV": {"r²SCAN+rVV10": {"highest_filled": -5.88, "lowest_empty": -1.62}, "HSE06-D3(BJ)": {"highest_filled": -6.44, "lowest_empty": -1.24}}, "dipole_e_Å": 0.31}], "notes_on_the_results": {"doubts": ["Another proposed path, which might be lower, came to nothing in DFT. It reacted in another way first."]}}], "rates": {"about": "Rates are by transition-state theory, from each named method's energies on r²SCAN+rVV10's structures, with a value for each temperature. The spread is the range of the methods' logarithms. rev-vdW-DF2 and optB88-vdW are close kin, so their agreement shows little. Gases are ideal, with their translation, rigid rotation, symmetry number and spin. Calculated vibrations are r²SCAN+rVV10's harmonic ones, of the whole molecule and of the surface's light atoms that it engages. A small imaginary one counts as real, and any under 50 cm⁻¹ is raised to that. Estimated vibrations come from a rule of ours, which turns a gas's rigid motions into soft vibrations and is fitted to calculated ones, so their prefactors are only typical ones. On 919 calculated states, most of them outside that fit, it misses the free energy's thermal part by 12% on average (about 13-fold in a rate at 280 °C), and by far more with bulky ligands, so it's shifted to match a like calculated state where there is one. Every site is taken to cover 0.2 nm², to match the calculated one, to ignore its neighbours and to trap each molecule that strikes it while it's empty. Desorption follows from that by detailed balance. “At once” marks a constant over kT/h, about 10¹³ s⁻¹, where this theory fails and no spread is given. A reaction's rate is how fast an unreacted site is converted for good, if that were its only reaction. A product can fall back until its by-product leaves, or until a further step uses it up, which is assumed to take a second. Only the time that a site spends unreacted is counted, so a rate can exceed that step's. The rate includes the wait for a molecule, so it can't exceed the collisions, and methods that all reach that limit may still differ on the barrier. Tunnelling, other conformers and a weakly bound molecule's free gliding are left out, so the spread isn't the whole error. These are single steps on an ideal face, and not rates of growth.", "celsius": [150, 250, 350, 450], "gas_pressure_Pa": 10, "log10_collisions_with_a_site_per_second": [4.6, 4.6, 4.6, 4.5], "the_whole_molecule": {"vibrations": "calculated", "entropy_of_adsorption_J_per_mol_K_at_250_C_and_1_bar": -125, "desorption": {"log10_prefactor_per_second_at_250_C": 14.9, "arrhenius_activation_energy_eV_at_250_C": {"r²SCAN+rVV10": 0.47, "rev-vdW-DF2": 0.38, "optB88-vdW": 0.48, "HSE06-D3(BJ)": 0.58, "ωB97M-V": 0.49}, "log10_rate_constant_per_second": {"r²SCAN+rVV10": [9.3, 10.4, 11.1, 11.6], "rev-vdW-DF2": [10.3, 11.2, 11.8, 12.2], "optB88-vdW": [9.1, 10.2, 11.0, 11.5], "HSE06-D3(BJ)": [7.9, 9.3, 10.2, 10.8], "ωB97M-V": [9.0, 10.1, 10.9, 11.4], "spread": [2.4, 1.9, 1.6, 1.4]}}, "log10_share_of_sites_taken_if_it_did_not_react": {"r²SCAN+rVV10": [-4.7, -5.8, -6.5, -7.1], "rev-vdW-DF2": [-5.7, -6.6, -7.2, -7.7], "optB88-vdW": [-4.5, -5.6, -6.4, -6.9], "HSE06-D3(BJ)": [-3.3, -4.7, -5.6, -6.3], "ωB97M-V": [-4.3, -5.5, -6.3, -6.9], "spread": [2.4, 1.9, 1.6, 1.4]}}, "reactions": [{"equation": "PH₃ → PH₂* + H*, with the H going to the face's O", "note": "By r²SCAN+rVV10 at 150 °C its product mostly falls back, so its rate rests on the assumed further step, and would be higher if that is quicker.", "vibrations": "calculated", "over_its_transition_state_from_the_bound_molecule": {"log10_prefactor_per_second_at_250_C": 11.5, "arrhenius_activation_energy_eV_at_250_C": {"r²SCAN+rVV10": 0.74, "rev-vdW-DF2": 0.78, "optB88-vdW": 0.89, "HSE06-D3(BJ)": 0.78, "ωB97M-V": 1.0}, "log10_rate_constant_per_second": {"r²SCAN+rVV10": [2.7, 4.4, 5.5, 6.4], "rev-vdW-DF2": [2.2, 4.0, 5.2, 6.1], "optB88-vdW": [1.0, 3.0, 4.4, 5.4], "HSE06-D3(BJ)": [2.2, 4.0, 5.2, 6.1], "ωB97M-V": [-0.4, 1.9, 3.4, 4.6], "spread": [3.1, 2.5, 2.1, 1.8]}}, "log10_reverse_rate_constant_per_second": {"r²SCAN+rVV10": [11.1, 11.5, 11.7, 11.9], "rev-vdW-DF2": [11.4, 11.7, 11.9, 12.0], "optB88-vdW": [11.3, 11.6, 11.8, 11.9], "HSE06-D3(BJ)": [10.0, 10.5, 10.9, 11.2], "ωB97M-V": [9.0, 9.8, 10.3, 10.6], "spread": [2.4, 1.9, 1.6, 1.4]}, "log10_rate_of_first_reaching_its_product_per_site_per_second": {"r²SCAN+rVV10": [-2.0, -1.4, -1.0, -0.7], "rev-vdW-DF2": [-3.5, -2.6, -2.0, -1.6], "optB88-vdW": [-3.5, -2.6, -2.0, -1.6], "HSE06-D3(BJ)": [-1.0, -0.7, -0.4, -0.2], "ωB97M-V": [-4.7, -3.7, -2.9, -2.3], "spread": [3.7, 3.0, 2.5, 2.1]}, "log10_rate_per_site_per_second_if_it_were_the_only_reaction": {"r²SCAN+rVV10": [-13.1, -12.9, -12.7, -12.6], "rev-vdW-DF2": [-14.9, -14.3, -13.9, -13.6], "optB88-vdW": [-14.7, -14.2, -13.8, -13.5], "HSE06-D3(BJ)": [-11.0, -11.2, -11.3, -11.3], "ωB97M-V": [-13.8, -13.4, -13.2, -12.9], "spread": [3.9, 3.1, 2.6, 2.3]}}, {"equation": "PH₃ → PH₂* + H*", "note": "By r²SCAN+rVV10 at 150 °C its product mostly falls back, so its rate rests on the assumed further step, and would be higher if that is quicker.", "vibrations": "calculated and estimated", "over_its_transition_state_from_the_bound_molecule": {"log10_prefactor_per_second_at_250_C": 11.5, "log10_rate_constant_per_second": {"r²SCAN+rVV10": [-11.1, -6.8, -3.8, -1.7], "rev-vdW-DF2": [-10.5, -6.3, -3.4, -1.3], "optB88-vdW": [-11.6, -7.2, -4.2, -2.0], "HSE06-D3(BJ)": [-11.4, -7.0, -4.1, -1.9], "ωB97M-V": [-13.8, -8.9, -5.6, -3.3], "spread": [3.3, 2.6, 2.2, 2.0]}}, "log10_rate_per_site_per_second_if_it_were_the_only_reaction": {"r²SCAN+rVV10": [-26.6, -23.8, -21.9, -20.4], "rev-vdW-DF2": [-27.7, -24.7, -22.6, -21.1], "optB88-vdW": [-27.1, -24.2, -22.2, -20.8], "HSE06-D3(BJ)": [-25.6, -22.9, -21.1, -19.8], "ωB97M-V": [-27.0, -24.1, -22.1, -20.7], "spread": [2.1, 1.8, 1.5, 1.3]}}, {"equation": "O–H* + PH₃ → O–PH₂* + H₂", "vibrations": "calculated and estimated", "over_its_transition_state_from_the_bound_molecule": {"log10_prefactor_per_second_at_250_C": 11.5, "arrhenius_activation_energy_eV_at_250_C": {"r²SCAN+rVV10": 2.37, "rev-vdW-DF2": 2.3, "optB88-vdW": 2.4, "HSE06-D3(BJ)": 2.4, "ωB97M-V": 2.57}, "log10_rate_constant_per_second": {"r²SCAN+rVV10": [-16.7, -11.3, -7.6, -5.0], "rev-vdW-DF2": [-15.9, -10.6, -7.1, -4.5], "optB88-vdW": [-17.0, -11.6, -7.9, -5.2], "HSE06-D3(BJ)": [-17.1, -11.6, -7.9, -5.2], "ωB97M-V": [-19.1, -13.2, -9.2, -6.4], "spread": [3.2, 2.6, 2.1, 1.9]}}, "log10_reverse_rate_constant_per_second": {"r²SCAN+rVV10": [-8.5, -4.1, -1.2, 1.0], "rev-vdW-DF2": [-8.2, -3.9, -1.0, 1.1], "optB88-vdW": [-9.3, -4.8, -1.7, 0.5], "HSE06-D3(BJ)": [-8.1, -3.9, -1.0, 1.1], "ωB97M-V": [-9.9, -5.3, -2.2, 0.1], "spread": [1.8, 1.4, 1.2, 1.0]}, "desorption_of_its_by_product": "at once", "log10_chance_that_a_colliding_molecule_reacts_before_it_leaves": {"r²SCAN+rVV10": [-26.0, -21.7, -18.7, -16.6], "rev-vdW-DF2": [-26.2, -21.9, -18.9, -16.7], "optB88-vdW": [-26.1, -21.8, -18.8, -16.6], "HSE06-D3(BJ)": [-25.0, -20.9, -18.1, -16.0], "ωB97M-V": [-28.1, -23.4, -20.1, -17.8], "spread": [3.1, 2.5, 2.0, 1.8]}, "log10_rate_per_site_per_second_if_it_were_the_only_reaction": {"r²SCAN+rVV10": [-21.4, -17.1, -14.2, -12.0], "rev-vdW-DF2": [-21.6, -17.3, -14.3, -12.2], "optB88-vdW": [-21.5, -17.2, -14.3, -12.1], "HSE06-D3(BJ)": [-20.4, -16.3, -13.5, -11.5], "ωB97M-V": [-23.4, -18.8, -15.6, -13.3], "spread": [3.0, 2.5, 2.1, 1.8]}}]}, "run_times": ["relaxations with a learned potential, and not DFT, 2 runs (109 atoms): 1 to 22 s each on one shared H100.", "anneals by molecular dynamics, and relaxations with a learned potential, and not DFT, 4 runs (107 to 109 atoms): 39 to 70 s each on one shared H100.", "search for poses with the learned potential PET-MAD-S 1.6.0 and D3 (109 atoms): 755 s on 16 vCPUs (Intel Xeon).", "r²SCAN+rVV10 relaxation in our DFT code, with the learned potential PET-MAD choosing the steps, 14 runs (105 to 109 atoms): 42 to 377 s each on 16 vCPUs (AMD EPYC, Intel Xeon).", "r²SCAN+rVV10 single point in our DFT code, with a search for lower electronic states, 18 runs (105 to 109 atoms): 71 to 407 s each on 16 vCPUs (AMD EPYC, Intel Xeon).", "r²SCAN+rVV10 relaxation of a molecule in our DFT code, with the learned potential PET-MAD choosing the steps, 2 runs (2 to 4 atoms): 21 to 23 s each on 8 vCPUs (AMD EPYC, Intel Xeon).", "r²SCAN+rVV10 single point of a molecule in our DFT code, with a search for lower electronic states, 2 runs (2 to 4 atoms): 22 to 26 s each on 8 vCPUs (AMD EPYC, Intel Xeon).", "search for the step's paths with the learned potential PET-MAD and D3(BJ), 3 runs (109 atoms): 3,117 to 7,481 s each on 16 vCPUs (AMD EPYC, Intel Xeon).", "first guesses at the step's saddles with the learned potential PET-MAD and D3(BJ), 3 runs (109 atoms): 376 to 457 s each on 16 vCPUs (AMD EPYC).", "searches for saddles and their ends with a learned potential, and not DFT, 9 runs (109 atoms): 23 to 157 s each on one shared H100.", "checks of the proposed structures with the learned potential PET-MAD and D3(BJ), 3 runs (109 atoms): 296 to 388 s each on 8 vCPUs (AMD EPYC).", "r²SCAN+rVV10 search for saddles and their ends in our DFT code, with the learned potential PET-MAD choosing the steps, 3 runs (109 atoms): 970 to 2,004 s each on 32 vCPUs (AMD EPYC, Intel Xeon).", "rev-vdW-DF2 single point in our DFT code, with a search for lower electronic states, 3 runs (105 to 109 atoms): 46 to 178 s each on 16 vCPUs (AMD EPYC, Intel Xeon).", "optB88-vdW single point in our DFT code, with a search for lower electronic states, 3 runs (105 to 109 atoms): 49 to 138 s each on 16 vCPUs (AMD EPYC, Intel Xeon).", "HSE06-D3(BJ) single point in our DFT code, with a search for lower electronic states, 2 runs (109 atoms): 390 to 1,127 s each on 16 vCPUs (AMD EPYC, Intel Xeon).", "ωB97M-V single point in our DFT code, with a search for lower electronic states, 2 runs (109 atoms): 1,282 to 4,239 s each on 16 vCPUs (AMD EPYC, Intel Xeon).", "rev-vdW-DF2 single point of a molecule in our DFT code, with a search for lower electronic states, 2 runs (2 to 4 atoms): 31 to 39 s each on 8 vCPUs (Intel Xeon).", "optB88-vdW single point of a molecule in our DFT code, with a search for lower electronic states, 2 runs (2 to 4 atoms): 32 to 36 s each on 8 vCPUs (Intel Xeon).", "HSE06-D3(BJ) single point of a molecule in our DFT code, with a search for lower electronic states, 2 runs (2 to 4 atoms): 31 to 38 s each on 8 vCPUs (Intel Xeon).", "ωB97M-V single point of a molecule in our DFT code, with a search for lower electronic states, 2 runs (2 to 4 atoms): 94 to 146 s each on 8 vCPUs (Intel Xeon).", "HSE06-D3(BJ) single point in our DFT code, with a search for lower electronic states (105 atoms): 17 s on one H200.", "ωB97M-V single point in our DFT code, with a search for lower electronic states (105 atoms): 45 s on one H100.", "rev-vdW-DF2 single points on 3 structures in our DFT code, with a search for lower electronic states, 2 runs (109 atoms): 433 to 523 s each on 16 vCPUs (Intel Xeon).", "optB88-vdW single points on 3 structures in our DFT code, with a search for lower electronic states, 2 runs (109 atoms): 147 to 429 s each on 16 vCPUs (AMD EPYC, Intel Xeon).", "HSE06-D3(BJ) single points on 3 structures in our DFT code, with a search for lower electronic states, 2 runs (109 atoms): 1,411 to 4,442 s each on 16 vCPUs (AMD EPYC, Intel Xeon).", "ωB97M-V single points on 3 structures in our DFT code, with a search for lower electronic states, 2 runs (109 atoms): 4,656 to 6,216 s each on 16 vCPUs (AMD EPYC).", "rev-vdW-DF2 single points on 4 structures in our DFT code, with a search for lower electronic states (109 atoms): 642 s on 16 vCPUs (Intel Xeon).", "optB88-vdW single points on 4 structures in our DFT code, with a search for lower electronic states (109 atoms): 235 s on 16 vCPUs (AMD EPYC).", "HSE06-D3(BJ) single points on 4 structures in our DFT code, with a search for lower electronic states (109 atoms): 4,444 s on 16 vCPUs (Intel Xeon).", "ωB97M-V single points on 4 structures in our DFT code, with a search for lower electronic states (109 atoms): 6,356 s on 16 vCPUs (AMD EPYC).", "r²SCAN+rVV10 force constants by finite differences in our DFT code, 5 runs (105 to 109 atoms): 247 to 871 s each on 16 vCPUs (AMD EPYC, Intel Xeon).", "r²SCAN+rVV10 force constants by finite differences in our DFT code (4 atoms): 207 s on 8 vCPUs (Intel Xeon)."]}